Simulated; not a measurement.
{"material": "amorphous Dy₀.₉Si₀.₁O₁.₅₅ on SiGe", "family": "amorphous insulators on silicon, germanium and other cubic channels", "design": {"channel": "SiGe", "host": "Dy", "guest": "Si", "share": 0.1, "nitrogen": 0}, "what": "one periodic stack of amorphous Dy₀.₉Si₀.₁O₁.₅₅ and SiGe(001), with two interfaces", "formula": "Dy40Ge44O84Si48", "method": "A stack is periodic, with two abrupt interfaces on SiGe(001), and has no native oxide, interlayer, hydrogen or fixed charge. The insulator has just enough extra anions to take the electrons of the faces' cut bonds. The channel is an unstrained, ordered cell of eight atoms, and not a random alloy. The insulator was melted and quenched between the faces by the learned potential PET-MAD, with every mass set to 25 u, under restraints that keep the channel whole, its back bonds free of anions, the anions apart and the film unpolarised. Then r²SCAN relaxed it for up to about eight steps at one k-point, with the channel's inner planes held, and lined up the two sides by the potentials at their atoms. The insulator's edges are medians over 6 cells of the glass alone, which PET-MAD quenched and r²SCAN relaxed. They are from PBE0 with 1/ε∞ of exact exchange, in one snapshot of PET-MAD's zero-point and 300 K vibrations. The channel's edges are HSE06's at r²SCAN's lattice, with the valence edge raised as spin–orbit coupling raises r²SCAN's. The code is our DFT code, but for the channel's lattice and spin–orbit shift and the glass's ε∞, which are VASP's.", "check_against_measurements": {"summary": "This method failed its check, against internal photoemission from one group on 12 channels and photoemission from seven groups on silicon. Between channels, a change in the insulator's conduction edge over the channel's valence edge was 0.68 eV off (root mean square), where 0.5 was allowed and predicting no change gives 0.70. A change of insulator was 0.69 eV off for electrons, against 0.64, and 0.87 for holes, against 0.92. Without silica, both were about twice as far off as predicting no change. Against internal photoemission, the conduction edges of insulators other than silica lay 0.5 eV too low on silicon, on average, and 0.5 eV too high on germanium. Barriers for holes were 0.7 eV too high on average, and Al₂O₃'s and HfO₂'s on silicon 0.9 to 2.3 eV too high. Nine of the alloy channels weren't compared, SiGe among them. The channel's gap, which the barrier for electrons subtracts, is unchecked, as are the density, the permittivity and the bonds.", "properties": {}}, "known_limit": "Where our DFT code holds a lanthanide's 4f shell in the core, it uses pslibrary's PAW files with an added f projector. That projector was set by agreement with VASP, so a repeat in VASP isn't wholly independent.", "caveats": ["The potential feels no long-range field, and it sets where the ions near the interface end up, and so the interface's dipole. Melting eight pairs again in r²SCAN moved their mean barriers by up to 0.7 eV, and the standard errors leave that out.", "A stack has a gap if r²SCAN gives it over 0.3 eV at its one k-point. The others are averaged in, and the mean is unsound if they are the majority.", "The learned potential treated Dy as Y. DFT has Dy with its 4f shell in the core, so the edges leave out any 4f levels.", "By our own rule, a cell is partly crystallised if its cations' strongest Bragg peak is over half a perfect crystal's. Glassy ones have 0.15 to 0.4 of it, and some lie between.", "The hybrid's gaps of these glasses can miss those of real films by about 2 eV either way. Silica's is 9.9 eV against a measured 8.9 (Afanas'ev and Stesmans, 2000)."], "this_stack": {"electron_barrier_ev": 1.453, "hole_barrier_ev": 3.292, "r2scan_gap_at_one_k_point_ev": 1.205}, "mean_of_all_stacks": {"electron_barrier_ev": 1.924, "hole_barrier_ev": 2.821, "percent_with_a_gap": 100.0}, "partly_crystallised": false, "strongest_bragg_peak_of_the_cations": 0.316, "mean_atom_of_the_channel_faces": {"bonds_to_insulator_anions": 2.062, "bonds_to_insulator_cations": 0.0, "bonds_along_the_face": 0.0, "share_with_under_four_bonds": 0.062}, "largest_force_left_ev_angstrom": 0.031, "quench_ps": 13.8, "structure_from_learned_potential": {"lattice_angstrom": [[11.106, 0.0, 0.0], [0.0, 11.106, 0.0], [0.0, 0.0, 31.209]], "sites_fractional": [["Si", 0.9641, 0.9836, 0.4508], ["Ge", 0.2797, 0.2651, 0.4432], ["Si", 0.0356, 0.522, 0.4499], ["Ge", 0.2377, 0.732, 0.4438], ["Si", 0.5287, 0.0235, 0.4368], ["Ge", 0.751, 0.2323, 0.4393], ["Si", 0.5155, 0.441, 0.4593], ["Ge", 0.7564, 0.7632, 0.4526], ["Si", 0.1311, 0.3823, 0.4022], ["Ge", 0.3846, 0.127, 0.3961], ["Si", 0.1121, 0.8782, 0.4068], ["Ge", 0.3804, 0.6299, 0.3984], ["Si", 0.6268, 0.3714, 0.4007], ["Ge", 0.8923, 0.1197, 0.3974], ["Si", 0.6316, 0.8687, 0.4001], ["Ge", 0.8876, 0.6347, 0.4067], ["Si", 0.0115, 0.2547, 0.3565], ["Ge", 0.2424, 0.9982, 0.3585], ["Si", 0.0051, 0.7521, 0.3575], ["Ge", 0.2506, 0.4995, 0.3553], ["Si", 0.5071, 0.2536, 0.354], ["Ge", 0.7495, 0.0008, 0.3553], ["Si", 0.5079, 0.7529, 0.3552], ["Ge", 0.7539, 0.5073, 0.3597], ["Si", 0.1223, 0.125, 0.3114], ["Ge", 0.3778, 0.375, 0.3114], ["Si", 0.1223, 0.625, 0.3114], ["Ge", 0.3778, 0.875, 0.3114], ["Si", 0.6223, 0.125, 0.3114], ["Ge", 0.8778, 0.375, 0.3114], ["Si", 0.6223, 0.625, 0.3114], ["Ge", 0.8778, 0.875, 0.3114], ["Si", 0.0027, 0.0, 0.2669], ["Ge", 0.2472, 0.25, 0.2669], ["Si", 0.0027, 0.5, 0.2669], ["Ge", 0.2472, 0.75, 0.2669], ["Si", 0.5027, 0.0, 0.2669], ["Ge", 0.7472, 0.25, 0.2669], ["Si", 0.5027, 0.5, 0.2669], ["Ge", 0.7472, 0.75, 0.2669], ["Si", 0.1223, 0.375, 0.2224], ["Ge", 0.3778, 0.125, 0.2224], ["Si", 0.1223, 0.875, 0.2224], ["Ge", 0.3778, 0.625, 0.2224], ["Si", 0.6223, 0.375, 0.2224], ["Ge", 0.8778, 0.125, 0.2224], ["Si", 0.6223, 0.875, 0.2224], ["Ge", 0.8778, 0.625, 0.2224], ["Si", 0.0027, 0.25, 0.1779], ["Ge", 0.2472, 0.0, 0.1779], ["Si", 0.0027, 0.75, 0.1779], ["Ge", 0.2472, 0.5, 0.1779], ["Si", 0.5027, 0.25, 0.1779], ["Ge", 0.7472, 0.0, 0.1779], ["Si", 0.5027, 0.75, 0.1779], ["Ge", 0.7472, 0.5, 0.1779], ["Si", 0.1223, 0.125, 0.1334], ["Ge", 0.3778, 0.375, 0.1334], ["Si", 0.1223, 0.625, 0.1334], ["Ge", 0.3778, 0.875, 0.1334], ["Si", 0.6223, 0.125, 0.1334], ["Ge", 0.8778, 0.375, 0.1334], ["Si", 0.6223, 0.625, 0.1334], ["Ge", 0.8778, 0.875, 0.1334], ["Si", 0.9965, 0.0049, 0.0898], ["Ge", 0.2554, 0.2465, 0.0864], ["Si", 0.0058, 0.4995, 0.0872], ["Ge", 0.248, 0.7487, 0.0885], ["Si", 0.5016, 0.0023, 0.0868], ["Ge", 0.7471, 0.2464, 0.0852], ["Si", 0.5097, 0.4922, 0.0887], ["Ge", 0.7525, 0.7449, 0.0894], ["Si", 0.1252, 0.3725, 0.0423], ["Ge", 0.3987, 0.1393, 0.0375], ["Si", 0.1221, 0.886, 0.048], ["Ge", 0.383, 0.6192, 0.0471], ["Si", 0.6158, 0.3627, 0.0387], ["Ge", 0.8767, 0.1178, 0.0391], ["Si", 0.6236, 0.8668, 0.0462], ["Ge", 0.8883, 0.6297, 0.0425], ["Si", 0.0234, 0.2301, 0.9987], ["Ge", 0.2322, 0.0249, 0.003], ["Si", 0.9975, 0.7839, 0.0007], ["Ge", 0.2715, 0.4907, 0.9972], ["Si", 0.4944, 0.2828, 0.9728], ["Ge", 0.7542, 0.9631, 0.9946], ["Si", 0.5195, 0.727, 0.0031], ["Ge", 0.7378, 0.515, 0.9991], ["O", 0.371, 0.2813, 0.7587], ["Dy", 0.913, 0.3873, 0.9039], ["O", 0.7931, 0.2482, 0.4942], ["Dy", 0.0115, 0.1941, 0.6212], ["Dy", 0.4767, 0.5308, 0.927], ["Dy", 0.7756, 0.825, 0.811], ["Dy", 0.6132, 0.9565, 0.7069], ["O", 0.8036, 0.5191, 0.9463], ["O", 0.5028, 0.613, 0.6549], ["O", 0.1439, 0.6121, 0.4693], ["Dy", 0.4805, 0.4481, 0.6235], ["O", 0.9577, 0.7358, 0.797], ["O", 0.6915, 0.4254, 0.7382], ["O", 0.1649, 0.0487, 0.8504], ["O", 0.8893, 0.034, 0.6563], ["Dy", 0.3538, 0.2602, 0.5477], ["Dy", 0.7861, 0.4195, 0.6757], ["Dy", 0.0267, 0.3526, 0.7537], ["O", 0.1911, 0.4752, 0.7884], ["O", 0.8741, 0.8481, 0.9798], ["O", 0.9564, 0.2949, 0.9603], ["O", 0.5726, 0.8897, 0.8255], ["O", 0.7689, 0.3281, 0.8623], ["Dy", 0.3846, 0.768, 0.8268], ["O", 0.9004, 0.4916, 0.6255], ["O", 0.1954, 0.8401, 0.5529], ["O", 0.2825, 0.8505, 0.6492], ["O", 0.4538, 0.4071, 0.8778], ["O", 0.9002, 0.8539, 0.5968], ["O", 0.1952, 0.7391, 0.8526], ["Dy", 0.6654, 0.0515, 0.5241], ["O", 0.5967, 0.3557, 0.9441], ["O", 0.0646, 0.742, 0.9565], ["Dy", 0.8794, 0.6912, 0.9237], ["Dy", 0.4744, 0.7912, 0.6356], ["O", 0.4825, 0.8031, 0.7114], ["O", 0.1335, 0.2265, 0.5668], ["O", 0.7399, 0.6116, 0.6827], ["O", 0.4329, 0.7108, 0.5688], ["O", 0.6002, 0.867, 0.537], ["Si", 0.8115, 0.9483, 0.6224], ["Dy", 0.4008, 0.8871, 0.5325], ["Dy", 0.8582, 0.1703, 0.823], ["O", 0.3018, 0.9105, 0.787], ["Dy", 0.1516, 0.03, 0.543], ["O", 0.4808, 0.3917, 0.692], ["O", 0.6583, 0.3577, 0.6211], ["O", 0.6, 0.4661, 0.5006], ["Dy", 0.5637, 0.5998, 0.7207], ["Dy", 0.9997, 0.2659, 0.5143], ["Dy", 0.3237, 0.0742, 0.8989], ["O", 0.9323, 0.4481, 0.804], ["O", 0.7577, 0.7696, 0.8787], ["O", 0.1268, 0.1974, 0.788], ["O", 0.4643, 0.573, 0.445], ["O", 0.217, 0.2117, 0.4916], ["O", 0.5384, 0.0635, 0.7666], ["O", 0.3333, 0.751, 0.4881], ["O", 0.1524, 0.6257, 0.6031], ["Dy", 0.814, 0.6734, 0.6207], ["Dy", 0.0616, 0.594, 0.8266], ["O", 0.8863, 0.2095, 0.7548], ["O", 0.6544, 0.1513, 0.6915], ["Dy", 0.5859, 0.2626, 0.8783], ["O", 0.7036, 0.5814, 0.5709], ["O", 0.7396, 0.0433, 0.5911], ["O", 0.3847, 0.8926, 0.884], ["Dy", 0.5765, 0.84, 0.9034], ["O", 0.646, 0.1083, 0.451], ["Dy", 0.9206, 0.023, 0.7293], ["Dy", 0.3021, 0.2995, 0.6928], ["Dy", 0.5952, 0.1616, 0.6245], ["Dy", 0.0948, 0.8902, 0.8079], ["O", 0.4819, 0.6708, 0.8776], ["O", 0.3882, 0.2449, 0.6268], ["O", 0.4987, 0.9921, 0.6425], ["O", 0.2973, 0.0857, 0.7068], ["O", 0.0094, 0.0616, 0.492], ["O", 0.851, 0.9009, 0.4664], ["Dy", 0.5701, 0.2701, 0.7407], ["Dy", 0.0994, 0.816, 0.617], ["O", 0.915, 0.9864, 0.8073], ["Si", 0.2596, 0.5616, 0.752], ["O", 0.2592, 0.2571, 0.8543], ["O", 0.0123, 0.2396, 0.8623], ["O", 0.982, 0.5649, 0.8873], ["O", 0.7816, 0.8853, 0.7379], ["Dy", 0.3128, 0.105, 0.7791], ["O", 0.4507, 0.1061, 0.8415], ["O", 0.3994, 0.5702, 0.7709], ["O", 0.9499, 0.4945, 0.7141], ["O", 0.9834, 0.4466, 0.4894], ["O", 0.4542, 0.7725, 0.9594], ["O", 0.4595, 0.1772, 0.9373], ["O", 0.0867, 0.9284, 0.7385], ["O", 0.3583, 0.4515, 0.5655], ["Dy", 0.3761, 0.3957, 0.817], ["O", 0.1163, 0.0231, 0.6125], ["O", 0.7124, 0.8573, 0.6458], ["O", 0.4715, 0.0073, 0.4837], ["O", 0.1283, 0.1382, 0.9817], ["O", 0.3388, 0.0578, 0.5621], ["O", 0.2534, 0.9558, 0.952], ["O", 0.5729, 0.3423, 0.8082], ["Dy", 0.2619, 0.624, 0.5476], ["O", 0.7121, 0.6536, 0.7769], ["Dy", 0.8828, 0.6829, 0.7273], ["Dy", 0.3099, 0.0514, 0.6356], ["Dy", 0.27, 0.859, 0.7199], ["Si", 0.1351, 0.1918, 0.8407], ["O", 0.2372, 0.4956, 0.7062], ["Dy", 0.0722, 0.5228, 0.6562], ["Si", 0.5609, 0.0353, 0.8175], ["O", 0.098, 0.304, 0.6727], ["O", 0.2019, 0.6943, 0.7544], ["O", 0.6764, 0.9631, 0.9461], ["O", 0.4036, 0.3484, 0.4719], ["O", 0.3851, 0.3848, 0.9758], ["O", 0.6143, 0.624, 0.9818], ["Dy", 0.7255, 0.3725, 0.5535], ["Dy", 0.7347, 0.4683, 0.8041], ["O", 0.9863, 0.7099, 0.6668], ["Dy", 0.2593, 0.7692, 0.926], ["Dy", 0.5964, 0.6677, 0.5259], ["O", 0.8907, 0.2704, 0.5719], ["O", 0.6804, 0.0962, 0.8378], ["O", 0.5737, 0.2116, 0.5524], ["O", 0.2814, 0.5767, 0.9478]]}, "structure_after_r2scan": {"lattice_angstrom": [[11.106, 0.0, 0.0], [0.0, 11.106, 0.0], [0.0, 0.0, 31.209]], "sites_fractional": [["Si", 0.9538, 0.9852, 0.4511], ["Ge", 0.2703, 0.2629, 0.4446], ["Si", 0.029, 0.5208, 0.4497], ["Ge", 0.23, 0.7316, 0.4438], ["Si", 0.5225, 0.021, 0.4378], ["Ge", 0.7388, 0.2316, 0.4408], ["Si", 0.5033, 0.4414, 0.4602], ["Ge", 0.7495, 0.7618, 0.4543], ["Si", 0.1267, 0.381, 0.4026], ["Ge", 0.379, 0.1269, 0.3975], ["Si", 0.1056, 0.8791, 0.4077], ["Ge", 0.3739, 0.6341, 0.3982], ["Si", 0.6183, 0.3706, 0.4019], ["Ge", 0.8833, 0.1223, 0.3984], ["Si", 0.6272, 0.8687, 0.4009], ["Ge", 0.8808, 0.6331, 0.4073], ["Si", 0.0078, 0.2527, 0.3566], ["Ge", 0.2401, 0.9959, 0.3586], ["Si", 0.0006, 0.7494, 0.3579], ["Ge", 0.2496, 0.4981, 0.3555], ["Si", 0.5031, 0.2512, 0.3543], ["Ge", 0.7455, 0.9989, 0.3553], ["Si", 0.5067, 0.7529, 0.3551], ["Ge", 0.7504, 0.5039, 0.3599], ["Si", 0.1223, 0.125, 0.3114], ["Ge", 0.3778, 0.375, 0.3114], ["Si", 0.1223, 0.625, 0.3114], ["Ge", 0.3778, 0.875, 0.3114], ["Si", 0.6223, 0.125, 0.3114], ["Ge", 0.8778, 0.375, 0.3114], ["Si", 0.6223, 0.625, 0.3114], ["Ge", 0.8778, 0.875, 0.3114], ["Si", 0.0027, 0.0, 0.2669], ["Ge", 0.2472, 0.25, 0.2669], ["Si", 0.0027, 0.5, 0.2669], ["Ge", 0.2472, 0.75, 0.2669], ["Si", 0.5027, 0.0, 0.2669], ["Ge", 0.7472, 0.25, 0.2669], ["Si", 0.5027, 0.5, 0.2669], ["Ge", 0.7472, 0.75, 0.2669], ["Si", 0.1223, 0.375, 0.2224], ["Ge", 0.3778, 0.125, 0.2224], ["Si", 0.1223, 0.875, 0.2224], ["Ge", 0.3778, 0.625, 0.2224], ["Si", 0.6223, 0.375, 0.2224], ["Ge", 0.8778, 0.125, 0.2224], ["Si", 0.6223, 0.875, 0.2224], ["Ge", 0.8778, 0.625, 0.2224], ["Si", 0.0027, 0.25, 0.1779], ["Ge", 0.2472, 0.0, 0.1779], ["Si", 0.0027, 0.75, 0.1779], ["Ge", 0.2472, 0.5, 0.1779], ["Si", 0.5027, 0.25, 0.1779], ["Ge", 0.7472, 0.0, 0.1779], ["Si", 0.5027, 0.75, 0.1779], ["Ge", 0.7472, 0.5, 0.1779], ["Si", 0.1223, 0.125, 0.1334], ["Ge", 0.3778, 0.375, 0.1334], ["Si", 0.1223, 0.625, 0.1334], ["Ge", 0.3778, 0.875, 0.1334], ["Si", 0.6223, 0.125, 0.1334], ["Ge", 0.8778, 0.375, 0.1334], ["Si", 0.6223, 0.625, 0.1334], ["Ge", 0.8778, 0.875, 0.1334], ["Si", 0.9929, 0.0067, 0.0898], ["Ge", 0.2535, 0.2482, 0.0864], ["Si", 0.0023, 0.5014, 0.0879], ["Ge", 0.2451, 0.7511, 0.0894], ["Si", 0.4983, 0.005, 0.087], ["Ge", 0.7446, 0.2492, 0.0855], ["Si", 0.5074, 0.4942, 0.0891], ["Ge", 0.7502, 0.747, 0.0897], ["Si", 0.1193, 0.3735, 0.0435], ["Ge", 0.3916, 0.1367, 0.0358], ["Si", 0.1161, 0.884, 0.0484], ["Ge", 0.3782, 0.6211, 0.0484], ["Si", 0.6106, 0.3638, 0.0384], ["Ge", 0.8717, 0.1202, 0.0387], ["Si", 0.6182, 0.8684, 0.0474], ["Ge", 0.8835, 0.6302, 0.0423], ["Si", 0.0188, 0.2337, 0.999], ["Ge", 0.2223, 0.0236, 0.0038], ["Si", 0.9897, 0.7841, 0.0014], ["Ge", 0.2648, 0.491, 0.0004], ["Si", 0.4799, 0.2795, 0.9746], ["Ge", 0.7473, 0.9631, 0.9961], ["Si", 0.5115, 0.7308, 0.0045], ["Ge", 0.7277, 0.5188, 0.0007], ["O", 0.3503, 0.285, 0.7594], ["Dy", 0.895, 0.3897, 0.9045], ["O", 0.7775, 0.2566, 0.4956], ["Dy", 0.9907, 0.1975, 0.6221], ["Dy", 0.4624, 0.5301, 0.9295], ["Dy", 0.7558, 0.8289, 0.8124], ["Dy", 0.5909, 0.9602, 0.7082], ["O", 0.7892, 0.5189, 0.9473], ["O", 0.4863, 0.6191, 0.6557], ["O", 0.1364, 0.612, 0.4692], ["Dy", 0.4609, 0.4544, 0.6244], ["O", 0.9366, 0.7402, 0.7985], ["O", 0.6678, 0.433, 0.7393], ["O", 0.147, 0.0529, 0.8504], ["O", 0.8696, 0.0379, 0.6582], ["Dy", 0.3369, 0.2642, 0.5488], ["Dy", 0.7652, 0.4274, 0.6772], ["Dy", 0.0051, 0.3569, 0.7538], ["O", 0.1687, 0.4789, 0.7891], ["O", 0.867, 0.8507, 0.9812], ["O", 0.9534, 0.2991, 0.9601], ["O", 0.5524, 0.8932, 0.8271], ["O", 0.7483, 0.3321, 0.8632], ["Dy", 0.3659, 0.773, 0.8286], ["O", 0.8778, 0.4989, 0.6265], ["O", 0.176, 0.8449, 0.5532], ["O", 0.2624, 0.8547, 0.6491], ["O", 0.4348, 0.4125, 0.8786], ["O", 0.8777, 0.8592, 0.5987], ["O", 0.1775, 0.7416, 0.8534], ["Dy", 0.6406, 0.0524, 0.5272], ["O", 0.5799, 0.3555, 0.9448], ["O", 0.0528, 0.7421, 0.9565], ["Dy", 0.8613, 0.693, 0.9258], ["Dy", 0.4558, 0.7967, 0.6353], ["O", 0.4596, 0.8064, 0.7122], ["O", 0.1141, 0.2301, 0.5683], ["O", 0.7201, 0.6184, 0.6843], ["O", 0.4088, 0.7112, 0.5703], ["O", 0.5774, 0.8688, 0.5446], ["Si", 0.79, 0.9537, 0.6246], ["Dy", 0.3797, 0.8882, 0.5338], ["Dy", 0.8375, 0.1754, 0.8238], ["O", 0.2801, 0.9119, 0.7874], ["Dy", 0.1351, 0.0371, 0.5436], ["O", 0.4579, 0.3981, 0.693], ["O", 0.637, 0.3628, 0.623], ["O", 0.5819, 0.4687, 0.5029], ["Dy", 0.5413, 0.6054, 0.7218], ["Dy", 0.9797, 0.269, 0.5154], ["Dy", 0.3032, 0.077, 0.9], ["O", 0.9113, 0.4521, 0.8046], ["O", 0.7376, 0.7698, 0.8804], ["O", 0.105, 0.2002, 0.788], ["O", 0.4554, 0.5732, 0.4445], ["O", 0.2075, 0.2089, 0.4933], ["O", 0.5154, 0.0662, 0.7678], ["O", 0.321, 0.7492, 0.4898], ["O", 0.129, 0.6304, 0.6031], ["Dy", 0.7912, 0.6796, 0.6217], ["Dy", 0.0402, 0.5978, 0.8273], ["O", 0.8625, 0.2165, 0.7562], ["O", 0.6318, 0.1553, 0.6932], ["Dy", 0.5643, 0.2663, 0.879], ["O", 0.6768, 0.5851, 0.5734], ["O", 0.7176, 0.0498, 0.594], ["O", 0.3666, 0.8967, 0.8848], ["Dy", 0.5593, 0.8445, 0.9051], ["O", 0.6388, 0.1047, 0.4543], ["Dy", 0.8992, 0.0283, 0.731], ["Dy", 0.2798, 0.3033, 0.6937], ["Dy", 0.5721, 0.1669, 0.6265], ["Dy", 0.075, 0.893, 0.8083], ["O", 0.4581, 0.6757, 0.8813], ["O", 0.3682, 0.2481, 0.6286], ["O", 0.4771, 0.9973, 0.6452], ["O", 0.276, 0.089, 0.7081], ["O", 0.9946, 0.0663, 0.4924], ["O", 0.8469, 0.8968, 0.4679], ["Dy", 0.548, 0.2763, 0.7414], ["Dy", 0.0789, 0.8208, 0.6165], ["O", 0.8954, 0.9906, 0.8081], ["Si", 0.236, 0.5652, 0.7525], ["O", 0.2381, 0.263, 0.8539], ["O", 0.9921, 0.2414, 0.863], ["O", 0.9612, 0.5683, 0.8879], ["O", 0.7611, 0.8901, 0.7395], ["Dy", 0.2929, 0.1077, 0.7802], ["O", 0.4299, 0.1091, 0.8426], ["O", 0.3755, 0.5756, 0.7717], ["O", 0.9271, 0.5017, 0.7152], ["O", 0.9786, 0.4491, 0.4906], ["O", 0.4433, 0.78, 0.9619], ["O", 0.4427, 0.1783, 0.937], ["O", 0.0644, 0.9304, 0.7394], ["O", 0.3354, 0.4549, 0.5674], ["Dy", 0.3551, 0.4005, 0.8177], ["O", 0.096, 0.0272, 0.6129], ["O", 0.6912, 0.8633, 0.6484], ["O", 0.4643, 0.0, 0.4848], ["O", 0.1252, 0.1425, 0.9825], ["O", 0.3223, 0.0607, 0.5639], ["O", 0.2388, 0.9544, 0.9525], ["O", 0.5515, 0.3469, 0.809], ["Dy", 0.2402, 0.626, 0.5478], ["O", 0.6919, 0.6592, 0.7784], ["Dy", 0.8632, 0.6915, 0.7282], ["Dy", 0.2887, 0.0551, 0.6367], ["Dy", 0.2484, 0.8612, 0.7203], ["Si", 0.1148, 0.1955, 0.8407], ["O", 0.2145, 0.497, 0.707], ["Dy", 0.0493, 0.5295, 0.6568], ["Si", 0.5402, 0.0386, 0.8185], ["O", 0.0729, 0.3075, 0.6747], ["O", 0.1754, 0.6968, 0.7533], ["O", 0.6689, 0.9627, 0.9474], ["O", 0.3908, 0.35, 0.4735], ["O", 0.3714, 0.3832, 0.9775], ["O", 0.6067, 0.6298, 0.9823], ["Dy", 0.7055, 0.3765, 0.5553], ["Dy", 0.7142, 0.4732, 0.8048], ["O", 0.9662, 0.7144, 0.6672], ["Dy", 0.2473, 0.7682, 0.9265], ["Dy", 0.5729, 0.6703, 0.5273], ["O", 0.8714, 0.2755, 0.5734], ["O", 0.6602, 0.0998, 0.8383], ["O", 0.553, 0.2161, 0.5541], ["O", 0.2713, 0.5784, 0.9513]]}, "definitions": "The barrier for holes is the channel's valence edge less the insulator's, and that for electrons is the insulator's conduction edge less the channel's. By our own rule, the glass's valence edge passes over one filled level for every 20 anions, which in oxides usually puts it 0.2 to 0.7 eV under the highest, and with nitrogen can put it further. Its conduction edge passes over up to as many empty levels that are spread over fewer than ten atoms.", "run_times": ["r²SCAN and HSE06 on the channel's crystal in our DFT code (8 atoms): 40 s on 16 vCPUs (AMD EPYC).", "melt, quench and vibrations of the glass with PET-MAD, 6 runs (102 atoms): 1,871 to 2,344 s each on 4 vCPUs (AMD EPYC, Intel Xeon).", "r²SCAN relaxation of the glass in our DFT code, 6 runs (102 atoms): 235 to 372 s each on 16 vCPUs (AMD EPYC, Intel Xeon).", "levels of the glass in our DFT code, once with HSE06 and twice with dielectric-dependent PBE0, 6 runs (102 atoms): 291 to 630 s each on 16 vCPUs (AMD EPYC, Intel Xeon).", "melt and quench of the insulator on the channel with PET-MAD, 10 runs (216 atoms): 834 to 1,366 s each on 16 vCPUs (AMD EPYC).", "r²SCAN relaxation of the stack in our DFT code, 10 runs (216 atoms): 158 to 418 s each on 16 vCPUs (AMD EPYC, Intel Xeon)."]}